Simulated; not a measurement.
{"film": "amorphous In–Ga–Zn oxide (In:Ga:Zn = 3:2:1)", "defect": "an oxygen vacancy", "series": "Oxygen vacancies in amorphous In–Ga–Zn oxide (In:Ga:Zn = 3:2:1), from site to site", "method": "Plane-wave PAW DFT in our DFT code, at the one k-point (¼, ¼, ¼) and at the film's own fixed lattice. r²SCAN found the structures, with the middle of a smooth cutoff at 330 eV in the searches and then at 540 eV. HSE06, DD-PBE0 and HISS are single points at those structures, at 510 eV. DD-PBE0 has 1/ε∞ = 0.267 of exact exchange, by the film's calculated ε∞, and HISS is a double range-separated hybrid. An even number of electrons was relaxed without spin, and then tested for a lower magnetic state in r²SCAN, but in the hybrids only at saddles with a narrow gap. \"HSE06, relaxed\" is no single point, but has each structure converged again in HSE06. At each charge DFT relaxed starting structures about the site, and for a full shell that stayed there a learned potential proposed more. The lowest form at the site was taken, which needn't be the lowest in the cell. Where hops were searched, it then settled, step by step, into any lower minimum that it reaches with its electrons kept, either over less than 0.2 eV or, if that minimum is no hop away, by a way no higher than its lowest hop. Values are for the settled form unless they say otherwise. A vacancy lies at that O site of the perfect film which is left over when all O are matched to those by the least movement, so it can move while trapped electrons stay on some of the same metals. An ionised one often settles at another site, and its main level then includes that move. Annealing, which wasn't done, would let an ionised one find lower sites and the glass close up further about it, and so raise its levels. A formation energy has the Fermi level at the conduction edge, counts O from ½O₂ and H from ½H₂ at rest, and has Kumagai and Oba's correction for a charge's images. A level (q/q′) is the Fermi level at which those charges tie. Levels are counted from the same method's conduction edge in the perfect cell, with its atoms at rest, so a negative one is in the gap and a positive one in the band. That edge is at Γ, from a 2×2×2 mesh. Electrons that spread over more than a quarter of the atoms are the band's, and give no value. Atoms' shares and charges, lengths and harmonic wavenumbers are r²SCAN's. A free energy adds the ideal gas and three modes for each atom that comes or goes, and no other change in the film's vibrations or edges. To see whether the glass itself had relaxed, each full shell's form was undone, with any missing O put back in the best of up to 25 holes. A form one hop away wasn't, and may include such a gain. It's the end of one of the lowest few hops, and others may end lower. In, Ga and Zn count as bonded to O within 2.65, 2.35 and 2.5 Å, and to H within 2.45, 2.2 and 2.25. A bond to O is broken or made if it passes that by 0.15 Å on both sides. Coordinates are in Å from the O, the vacant site, the H or the middle of two H.", "film's_making": "The film is modelled by 8 cubic, periodic and stoichiometric cells of 174 atoms, with no surface and no hydrogen of their own. A learned potential cooled each from a melt, at 10 K/ps from 1,900 to 700 K, at no pressure. r²SCAN relaxed the cells to zero pressure, though a cube keeps a shear stress of about 1 GPa, and aged them: it put a vacancy (neutral, and +2) or a proton at each O, or a hydride beside each metal atom, relaxed, undid that and relaxed again, and kept any form that was over 0.04 eV lower with no O–O or metal–metal bond. A wider search can still find lower ones. A sputtered or ALD film isn't made so, and its structure may differ.", "known_errors": "At 34 sites r²SCAN's search was repeated with twice the effort and another seed. Of their 60 forms, 49 kept their energy within 0.05 eV. Seven came out lower, by up to 0.4 eV (about 30% of r²SCAN's gap), and four higher, by up to 0.75. Forms in five compositions were relaxed again in cells eight times as large, in r²SCAN at the lower cutoff and with no new search. Some bare vacancies then gave their electrons to the band, and fell by 0.4 to 1.5 eV (30% of r²SCAN's gap or more), so the small cell can hold forms that a film wouldn't. They were all three neutral ones whose filled level lay within 0.3 eV of the conduction edge, three of 13 from there to 0.7, and seven of nine at +1 within 0.6, but none of 13 deeper forms. With electrons kept at the defect, 39 levels moved by 0.05 eV (root mean square; 4% of that gap), and 81 formation energies by 0.06, but 20 others, in which more than five atoms move over 0.5 Å, by 0.18 (15%). At the same structures, 16 r²SCAN levels differed in VASP by 0.04 eV, and 40 formation energies by 0.07 (root mean squares; 3 and 5% of the gap). From each method's conduction edge, 29 levels lay on average 0.57 eV higher in r²SCAN than in the RPA with G₀W₀'s edge, and 0.40 higher in HSE06 (19 and 14% of G₀W₀'s gap). DD-PBE0's and HISS's differed from the RPA's by 2 and 5% of it (root mean squares), though their gaps are 17% wider. Where the ionised vacancy barely stays at its site, how far it settles depends on the search. ", "lab_check": "We found no measured thermodynamic level or formation energy of this defect in an amorphous film, so those and their trends with composition are unchecked. In crystalline ZnO, each method makes the vacancy deep, with no stable +1 charge, as is observed. Its filled level's depth there was 32% (1.0 eV) less than its absorption peak's energy in HSE06, which misses our bar of 0.8 eV, and 9 to 11% less in DD-PBE0 and HISS. With no bar set, 53 neutral vacancies' filled levels in amorphous InGaZnO₄ were compared with the mean optical depths of states in two sorts of transistor, which were put down to vacancies only by comparison with DFT. On average HSE06's were 17 and 31% too shallow, DD-PBE0's 36 and 13% too deep, and HISS's within 15%. HSE06's gap of amorphous InGaZnO₄ is 21% under measured ones, and DD-PBE0's and HISS's are 8 to 9% over.", "cell": {"atoms": "In36 Ga24 Zn12 O102", "side_Å": 13.08, "film's_density_g/cm³": 6.15}, "site": "cell 2, site 109 (In3Ga), an O that was chosen at random, apart from its cell's others", "that_O_in_the_perfect_film": {"its_metals_(and_how_many_O_each_has)": "Ga at 2.00 Å (6 O), In at 2.15 Å (6 O), In at 2.17 Å (5 O), In at 2.23 Å (6 O)", "Bader_charge_e": -1.3, "electron's_potential_energy_over_the_mean_at_O_eV": 0.14, "atoms_within_3.5_Å_xyz": "O 0.00 0.00 0.00; Ga 1.06 1.56 -0.67; In -1.77 1.05 0.61; In 1.69 -1.09 0.82; In -0.72 -0.65 -2.01; O 2.63 0.33 -0.57; O 0.23 1.25 -2.39; O -0.55 2.70 -0.10; O 1.56 2.01 1.27; O -2.53 0.51 -1.48; O -1.13 -2.56 -1.16; O 0.40 -2.33 1.92; O 1.05 -1.61 -2.60; O -3.19 -0.51 0.88; O -1.32 1.88 2.51"}, "cell's_gap_eV": {"r²SCAN": 1.1, "HSE06": 2.18, "DD-PBE0": 3.04, "HISS": 3.07, "HSE06, relaxed": 2.29}, "calculated_static_permittivity_in_the_correction": 14.0, "charges": [{"charge": "+2", "starting_structures": "28, of which 3 went to another place or bonding", "film's_change": {"furthest_move": "Zn by 1.48 Å", "move_over_0.5_Å": "1 Zn, 3 Ga, 12 O and 3 In", "bonds_broken": "4 In–O, 4 Ga–O and 3 Zn–O", "bonds_made": "5 In–O, 4 Ga–O and 3 Zn–O"}, "atoms_within_3.5_Å_xyz": "O 1.97 -0.14 -0.52; Ga 1.22 1.58 -0.75; In -0.75 -0.72 -2.09; In -1.95 1.09 0.80; O -0.47 2.38 -0.14; O 0.34 1.07 -2.37; O -2.37 0.31 -1.15; O 0.28 -1.92 1.91; In 2.14 -1.42 1.14; O -1.16 -2.50 -0.90; Zn -1.46 -2.25 1.10; O -0.73 1.50 2.44; O 1.92 2.20 1.04; O -2.64 -0.70 1.54; O 0.81 -1.94 -2.76", "formation_energy_eV": {"r²SCAN": 2.66, "HSE06": 2.96, "DD-PBE0": 3.74, "HISS": 4.15, "HSE06, relaxed": 3.05}, "of_which_the_images'_correction_in_r²SCAN_eV": 0.12, "a_lower_form_one_hop_away": {"hop": "the vacancy moves", "barrier_in_r²SCAN_eV": 0.41, "formation_energy_eV": {"r²SCAN": 2.21, "HSE06": 2.21, "DD-PBE0": 2.95, "HISS": 2.97, "HSE06, relaxed": 2.28}}}, {"charge": "+1", "starting_structures": "4, of which 3 gave electrons to the conduction band", "trapped_electrons": {"of_the_highest_filled_level": "In with 4 O has 12% (and gains 0.26 e)"}, "film's_change": {"furthest_move": "In by 1.06 Å", "move_over_0.5_Å": "3 In, 4 O and 1 Zn", "bonds_broken": "6 In–O and 1 Zn–O", "bonds_made": "5 In–O, 1 Ga–O and 2 Zn–O"}, "trapped_electrons'_Kohn–Sham_level_eV": {"r²SCAN": 0.03, "HSE06": -0.2, "DD-PBE0": -0.85, "HISS": -0.4, "HSE06, relaxed": -0.69}, "formation_energy_eV": {"r²SCAN": 3.77, "HSE06": 3.82, "DD-PBE0": 4.28, "HISS": 4.8, "HSE06, relaxed": 3.83}, "of_which_the_images'_correction_in_r²SCAN_eV": 0.12}, {"charge": "0", "starting_structures": "35, of which 19 gave electrons to the conduction band", "trapped_electrons": {"of_the_highest_filled_level": "In with 3 O has 26% (and gains 0.86 e), In with 5 O has 5% (and gains 0.13 e)", "closest_of_those_metals": "In–In at 3.14 Å, against 3.29 in the perfect film"}, "film's_change": {"furthest_move": "In by 1.07 Å", "move_over_0.5_Å": "2 In, 4 O and 1 Zn", "bonds_broken": "6 In–O and 1 Zn–O", "bonds_made": "4 In–O, 1 Ga–O and 2 Zn–O"}, "atoms_within_3.5_Å_xyz": "In -1.07 0.27 0.91; Ga 1.04 1.63 -0.72; In -0.83 -0.60 -2.09; O 0.24 -1.63 1.75; O 1.36 1.60 1.35; O 2.44 0.26 -0.65; In 2.16 -1.19 0.87; O 0.27 1.18 -2.39; O -0.41 2.82 -0.12; O -1.24 -2.39 -1.07; O -2.58 0.63 -1.65; O 0.90 -1.67 -2.71; O -3.15 -0.48 0.92; O -1.35 1.62 2.57; Zn -0.91 -3.06 0.98; Zn 0.06 2.97 1.82", "trapped_electrons'_Kohn–Sham_level_eV": {"r²SCAN": -0.24, "HSE06": -0.66, "DD-PBE0": -1.4, "HISS": -1.04, "HSE06, relaxed": -0.83}, "formation_energy_eV": {"r²SCAN": 3.85, "HSE06": 3.61, "DD-PBE0": 3.68, "HISS": 4.2, "HSE06, relaxed": 3.62}}], "level_(+2/0)_from_the_conduction_edge_eV": {"r²SCAN": 0.59, "HSE06": 0.33, "DD-PBE0": -0.03, "HISS": 0.03, "HSE06, relaxed": 0.28}, "that_level_with_the_lower_forms_one_hop_away_eV": {"r²SCAN": 0.82, "HSE06": 0.7, "DD-PBE0": 0.37, "HISS": 0.62, "HSE06, relaxed": 0.67}, "stable_charge_at_the_conduction_edge,_before_any_hop": {"r²SCAN": "+2", "HSE06": "+2", "DD-PBE0": "0", "HISS": "+2", "HSE06, relaxed": "+2"}, "those_methods_agree_on_it": false, "levels_with_every_charge_at_the_chosen_site_eV": {"(+2/+1)": {"r²SCAN": 1.11, "HSE06": 0.86, "DD-PBE0": 0.53, "HISS": 0.65, "HSE06, relaxed": 0.78}, "(+1/0)": {"r²SCAN": 0.08, "HSE06": -0.2, "DD-PBE0": -0.59, "HISS": -0.6, "HSE06, relaxed": -0.21}}, "correlation_energy_U_there,_the_second_electron's_level_less_the_first's_eV": {"r²SCAN": -1.03, "HSE06": -1.06, "DD-PBE0": -1.13, "HISS": -1.25, "HSE06, relaxed": -0.98}, "repeats": [{"method": "r²SCAN in VASP 6.6.1, with its usual PAW potentials (In_d, Ga_d, Zn, O and H), at 600 eV and at the same k-point and structures. Where a filled level lies within 0.5 eV of the conduction edge, the lower of a singlet and a triplet is taken. A charged cell's PBEsol start warns of BRMIX, as it begins from neutral atoms. The gases, the alignment, the gap and the edge are VASP's own, the last two from a run at Γ alone.", "cell's_gap_eV": 1.07, "formation_energy_by_charge_eV": {"+2": 2.71, "0": 3.87}, "level_(+2/0)_from_the_conduction_edge_eV": 0.58}], "notes": ["At charge +2, the film doesn't go back once the defect is undone, but in r²SCAN stays 0.46 eV over where it began.", "At charge +1, in r²SCAN, HSE06 and HISS, the highest filled level lies over the conduction edge or within 0.6 eV of it, so in a larger cell the band may take its electrons.", "At charge 0, in r²SCAN, the highest filled level lies over the conduction edge or within 0.3 eV of it, so in a larger cell the band may take its electrons.", "In DD-PBE0, the other charge is the stable one after that hop."], "note_on_the_runs": "A run of rough relaxations has up to four, with the time of all and the steps of the longest.", "run_times": ["rough r²SCAN relaxations of a search, in our DFT code, 41 runs (173 to 174 atoms): 48 to 787 s each on 8 vCPUs (AMD EPYC, Intel Xeon).", "relaxations with a learned potential, and not DFT, 2 runs (173 atoms): 6 to 7 s each on one shared H100.", "r²SCAN relaxation and single point, in our DFT code, 5 runs (173 to 174 atoms): 163 to 373 s each on 8 vCPUs (AMD EPYC).", "single points in HSE06, DD-PBE0, HISS, with the search for lower states, in our DFT code, 4 runs (173 to 174 atoms): 38 to 73 s each on one H200.", "HSE06 relaxation and single point, in our DFT code, 4 runs (173 to 174 atoms): 20 to 44 s each on one H200.", "rough r²SCAN relaxations of a search, in our DFT code (173 atoms): 271 s on 4 vCPUs (AMD EPYC).", "the molecule O₂ in each method, in our DFT code (2 atoms): 291 s on 8 vCPUs (AMD EPYC).", "r²SCAN force constants by finite differences, in our DFT code (174 atoms): 173 s on 8 vCPUs (AMD EPYC).", "single points in r²SCAN, HSE06, DD-PBE0, HISS, with the search for lower states, in our DFT code (174 atoms): 122 s on one H200.", "single points in HSE06, with the search for lower states, in our DFT code (174 atoms): 36 s on one H200."]}